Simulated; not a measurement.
{"material": "amorphous SiO₂/largely crystalline HfO₂ with an oxide layer of 75% Ca and 25% Ti", "family": "dipole layers between amorphous silica and largely crystalline hafnia", "design": {"dopant": "Ti", "codopant": "Ca", "share": 75}, "added_cations_1e14_per_cm2": {"Ca": 5.44, "Ti": 1.81}, "method": "Learned potentials made this structure. NEP89 quenched the two films, and PET-MAD relaxed them, and then, with every mass set to 25 u, melted the middle of the stack at 5000 K, held it at 3200 K for 4.5 ps, cooled it to 1400 K in 9 ps and then to 100 K, and relaxed it. r²SCAN at 500 eV (PAW, Γ point, dipole correction) then relaxed it for up to 12 steps, towards 0.12 eV/Å. Atoms tagged 0 stayed where the potentials put them, and those tagged 2 moved as one body. The undoped stacks' and crystalline oxides' values were calculated beforehand in the DFT code, with the same PAW files. A threshold shift is the vacuum step of a blank, which is the same stack with a layer of HfO₂, less this stack's.", "check_against_measurements": "This method missed its check: for six elements, differences between mean shifts were 0.32 V off, where 0.25 was allowed and predicting no change gives 0.44. That supports a large change's direction, and not its size. The other quantities are unchecked. No measured shift was compared for Ca. Measured with Ti alone, in other stacks: about +0.25 V for 1 nm of its oxide (Maeng et al., Applied Physics Letters 96, 082905, 2010).", "limits": "There is no silicon channel, gate metal or fixed charge, and the layer was put at the interface by hand. The potentials have no explicit long-range electrostatics. PET-MAD's energies favour large dipoles more than r²SCAN's do, so it probably exaggerates differences between layers. The slab's free faces can set its gap. The melt's height is fixed by an assumed volume for each oxide, which the added thickness mostly repeats.", "note": "This is one small glass. Its step scatters from glass to glass by 0.6 to 1.2 V, depending on the layer, so only the mean of many is a prediction. A state's shares are as the DFT code divides it among the atoms, and another division would give other shares.", "zero_of_the_shifts": "The blank only adds HfO₂ to HfO₂, which should shift nothing, yet its vacuum step lies 0.26 ± 0.05 V from that of the stack with no layer, for an unknown cause. So the zero of these shifts is unsure by about that much, and those from the blank were mostly more negative than the measured ones.", "threshold_shift_of_all_cells_V": {"mean": -0.563, "standard_error": 0.072, "cells": 128, "mean_from_the_stack_with_no_layer": -0.298}, "r2SCAN": {"vacuum_step_hafnia_less_silica_eV": -1.291, "slab_gap_eV": 2.585, "highest_filled_state_shares": {"Si": 0.04, "O": 0.94, "Hf": 0.0, "Ca": 0.01, "Ti": 0.0}, "lowest_empty_state_shares": {"Si": 0.0, "O": 0.2, "Hf": 0.04, "Ca": 0.0, "Ti": 0.76}, "threshold_shift_V": -0.113, "largest_force_left_eV_per_angstrom": 0.053, "dopants": {"Ca": {"effective_coordination_number": 4.42, "oxygen_bond_angstrom": 2.346, "share_of_its_oxygens_on_Si": 0.5, "share_of_its_oxygens_on_Hf": 0.5}, "Ti": {"effective_coordination_number": 4.66, "oxygen_bond_angstrom": 1.922, "share_of_its_oxygens_on_Si": 0.2, "share_of_its_oxygens_on_Hf": 0.8}}, "Si_O_Si_bridges": 43, "oxygens_on_one_Si": 10, "O_O_bonds": 0}, "structure_from_the_learned_potentials": {"cell_angstrom": [10.5, 10.5, 28.0], "elements": "Si O Si O O Si Si O Si O O O O Si O Si O O O O Si O Si O O Si Si Si O O O O Si O O Si O O O Si O O O Si O Si O O O O O O O Si Si O O O O O O O Si Si Si O Si O O Si O O O Hf O O O Hf Hf O Hf O O O O O O O O O O Hf O O O Hf O O O Hf O O O O O Hf O O O Hf O Hf O Hf Hf O Hf O O O O O Hf Hf O Hf Hf O O O Hf O Hf Hf O O Hf O O O Hf O Hf Hf O Ca O Ca O O O Ca Ca Ti O O Ca O Ca Ti O O", "tags": "000011000110111111111010000111101010110101001101010011001110000000001100122111212212122122211111112122112221221221221211122211112212211221222111111111111111111111", "positions_angstrom": [[4.75, 7.036, 8.428], [2.42, 5.132, 5.682], [0.911, 1.338, 5.947], [9.968, 1.146, 5.178], [8.648, 0.23, 11.793], [7.209, 5.583, 9.085], [4.015, 5.354, 6.06], [6.361, 6.863, 8.638], [9.177, 10.267, 5.611], [10.055, 7.91, 9.427], [6.121, 10.201, 11.836], [8.077, 5.046, 7.781], [0.729, 4.138, 10.254], [4.629, 10.363, 12.509], [6.004, 4.72, 9.827], [8.901, 7.574, 10.502], [3.295, 4.462, 9.856], [10.438, 8.908, 13.938], [4.619, 1.166, 9.367], [1.999, 8.752, 9.487], [1.814, 4.715, 9.192], [4.184, 5.686, 7.669], [2.045, 9.099, 11.083], [8.884, 2.545, 7.893], [4.571, 6.675, 5.272], [6.017, 2.934, 6.035], [1.333, 4.062, 6.276], [7.37, 10.281, 10.787], [1.698, 7.81, 12.031], [9.832, 4.289, 12.652], [3.457, 9.739, 11.545], [9.097, 10.41, 7.251], [0.511, 3.635, 11.841], [2.568, 8.235, 5.291], [4.767, 9.502, 13.886], [8.727, 3.839, 6.92], [7.777, 8.75, 10.405], [7.136, 0.772, 9.529], [7.56, 3.459, 5.83], [0.349, 7.63, 12.98], [10.188, 4.301, 6.282], [4.301, 1.394, 12.869], [1.618, 2.688, 5.441], [0.97, 7.788, 8.644], [1.51, 6.264, 8.814], [10.131, 0.655, 11.204], [4.386, 8.223, 7.368], [0.181, 2.01, 11.796], [6.209, 0.022, 7.287], [9.876, 0.713, 9.633], [0.701, 8.116, 7.109], [10.209, 9.089, 5.091], [9.5, 7.524, 12.023], [4.165, 8.489, 14.994], [6.171, 10.5, 5.657], [0.667, 1.459, 7.547], [8.264, 6.12, 10.194], [4.542, 5.012, 12.048], [4.254, 6.863, 9.972], [5.818, 1.536, 5.196], [7.659, 10.104, 5.081], [1.819, 3.884, 7.797], [4.148, 8.184, 5.745], [5.887, 1.155, 8.397], [1.2, 8.951, 5.805], [4.926, 4.071, 5.642], [9.696, 1.158, 8.137], [5.078, 9.391, 5.156], [1.994, 3.612, 12.513], [4.586, 5.32, 10.514], [1.77, 10.483, 5.817], [5.759, 2.565, 7.606], [4.696, 8.664, 16.548], [4.418, 2.49, 22.495], [0.418, 9.494, 20.906], [3.091, 4.054, 15.307], [9.912, 8.964, 16.766], [5.712, 9.41, 18.752], [7.084, 7.74, 21.392], [7.638, 7.514, 15.403], [4.421, 5.989, 22.494], [3.275, 0.741, 22.916], [9.611, 0.607, 18.617], [5.717, 7.738, 22.864], [0.662, 6.388, 13.907], [0.42, 5.992, 20.906], [5.668, 9.493, 20.908], [6.942, 6.187, 17.521], [0.465, 4.24, 22.861], [8.194, 2.49, 21.103], [8.196, 5.99, 21.101], [2.94, 4.256, 17.282], [9.527, 7.741, 18.92], [1.592, 7.702, 19.206], [1.738, 6.024, 17.26], [5.433, 6.003, 18.888], [7.424, 0.678, 15.448], [9.535, 4.257, 19.031], [8.524, 4.24, 22.914], [0.258, 5.926, 18.731], [5.666, 2.491, 20.908], [3.276, 7.741, 22.916], [1.591, 2.582, 17.241], [1.908, 9.469, 17.384], [0.415, 2.489, 20.903], [9.67, 2.489, 22.491], [3.274, 4.241, 22.919], [1.542, 0.769, 19.237], [5.716, 4.239, 22.864], [9.673, 9.489, 22.494], [4.154, 2.574, 17.266], [9.669, 5.989, 22.491], [0.468, 0.741, 22.863], [2.842, 0.925, 17.326], [1.833, 4.24, 21.39], [2.946, 9.491, 21.104], [0.201, 2.503, 18.724], [5.669, 5.99, 20.907], [6.824, 0.774, 19.191], [9.391, 5.908, 17.08], [1.546, 4.253, 19.189], [8.527, 0.742, 22.919], [4.42, 9.49, 22.493], [7.083, 0.74, 21.393], [6.724, 2.564, 17.294], [0.316, 9.483, 18.762], [8.007, 0.943, 17.319], [0.865, 0.542, 15.413], [2.944, 2.491, 21.105], [2.947, 5.989, 21.104], [5.406, 2.495, 18.826], [5.716, 0.742, 22.865], [1.833, 0.74, 21.389], [2.948, 7.646, 17.508], [7.366, 9.369, 17.503], [8.195, 9.491, 21.11], [1.835, 7.74, 21.39], [4.381, 5.982, 17.026], [8.526, 7.738, 22.918], [0.467, 7.742, 22.862], [7.082, 4.24, 21.39], [6.82, 4.238, 19.226], [6.133, 6.249, 15.643], [8.09, 4.272, 17.555], [2.548, 8.305, 15.239], [2.222, 2.14, 14.289], [7.209, 4.614, 15.448], [5.452, 1.965, 15.277], [4.373, 0.481, 18.616], [6.856, 7.732, 19.321], [0.814, 10.09, 11.452], [9.304, 5.308, 14.474], [2.881, 5.519, 13.577], [8.315, 7.716, 17.521], [4.292, 4.312, 18.992], [4.316, 7.79, 18.976], [3.792, 2.475, 10.947], [3.561, 0.769, 15.558], [8.104, 9.489, 14.226], [0.832, 9.357, 15.565], [9.264, 2.629, 17.14], [4.68, 7.021, 14.448]]}, "structure_after_r2SCAN": {"cell_angstrom": [10.5, 10.5, 28.0], "elements": "Si O Si O O Si Si O Si O O O O Si O Si O O O O Si O Si O O Si Si Si O O O O Si O O Si O O O Si O O O Si O Si O O O O O O O Si Si O O O O O O O Si Si Si O Si O O Si O O O Hf O O O Hf Hf O Hf O O O O O O O O O O Hf O O O Hf O O O Hf O O O O O Hf O O O Hf O Hf O Hf Hf O Hf O O O O O Hf Hf O Hf Hf O O O Hf O Hf Hf O O Hf O O O Hf O Hf Hf O Ca O Ca O O O Ca Ca Ti O O Ca O Ca Ti O O", "tags": "000011000110111111111010000111101010110101001101010011001110000000001100122111212212122122211111112122112221221221221211122211112212211221222111111111111111111111", "positions_angstrom": [[4.75, 7.036, 8.428], [2.42, 5.132, 5.682], [0.911, 1.338, 5.947], [9.968, 1.146, 5.178], [8.7, 0.124, 11.734], [7.195, 5.566, 9.063], [4.015, 5.354, 6.06], [6.361, 6.863, 8.638], [9.177, 10.267, 5.611], [10.064, 7.905, 9.42], [6.187, 10.17, 11.72], [8.077, 5.046, 7.781], [0.714, 4.089, 10.187], [4.708, 10.318, 12.382], [5.996, 4.695, 9.782], [8.891, 7.536, 10.45], [3.285, 4.468, 9.837], [10.509, 8.886, 13.736], [4.645, 1.151, 9.391], [2.012, 8.8, 9.396], [1.808, 4.716, 9.177], [4.184, 5.686, 7.669], [2.093, 9.116, 10.989], [8.884, 2.545, 7.893], [4.571, 6.675, 5.272], [6.017, 2.934, 6.035], [1.333, 4.062, 6.276], [7.428, 10.254, 10.688], [1.684, 7.782, 11.832], [9.829, 4.376, 12.509], [3.531, 9.657, 11.466], [9.097, 10.41, 7.251], [0.487, 3.624, 11.774], [2.568, 8.235, 5.291], [4.933, 9.438, 13.735], [8.727, 3.839, 6.92], [7.779, 8.712, 10.311], [7.19, 0.788, 9.471], [7.56, 3.459, 5.83], [0.394, 7.581, 12.832], [10.188, 4.301, 6.282], [4.38, 1.342, 12.763], [1.618, 2.688, 5.441], [0.97, 7.788, 8.644], [1.515, 6.271, 8.827], [10.168, 0.641, 11.188], [4.386, 8.223, 7.368], [0.067, 2.022, 11.826], [6.209, 0.022, 7.287], [9.911, 0.697, 9.621], [0.701, 8.116, 7.109], [10.209, 9.089, 5.091], [9.481, 7.476, 11.972], [4.279, 8.4, 14.784], [6.171, 10.5, 5.657], [0.667, 1.459, 7.547], [8.256, 6.087, 10.168], [4.573, 4.912, 11.997], [4.265, 6.849, 9.975], [5.818, 1.536, 5.196], [7.659, 10.104, 5.081], [1.819, 3.884, 7.797], [4.148, 8.184, 5.745], [5.887, 1.155, 8.397], [1.2, 8.951, 5.805], [4.926, 4.071, 5.642], [9.696, 1.158, 8.137], [5.078, 9.391, 5.156], [1.977, 3.554, 12.427], [4.592, 5.293, 10.479], [1.77, 10.483, 5.817], [5.759, 2.565, 7.606], [4.807, 8.567, 16.343], [4.552, 2.313, 22.166], [0.551, 9.316, 20.578], [3.236, 3.896, 15.068], [10.045, 8.749, 16.549], [5.817, 9.229, 18.402], [7.218, 7.563, 21.064], [7.726, 7.276, 15.006], [4.554, 5.812, 22.165], [3.408, 0.564, 22.588], [9.73, 0.443, 18.295], [5.85, 7.561, 22.536], [0.746, 6.367, 13.775], [0.554, 5.815, 20.578], [5.802, 9.315, 20.58], [7.026, 6.018, 17.195], [0.599, 4.063, 22.533], [8.328, 2.313, 20.775], [8.33, 5.813, 20.773], [3.059, 4.095, 17.034], [9.632, 7.555, 18.692], [1.704, 7.519, 18.896], [1.835, 5.857, 16.954], [5.538, 5.827, 18.572], [7.502, 0.506, 15.139], [9.656, 4.081, 18.698], [8.658, 4.063, 22.586], [0.366, 5.752, 18.422], [5.799, 2.314, 20.579], [3.41, 7.564, 22.587], [1.693, 2.436, 16.914], [2.023, 9.312, 17.135], [0.548, 2.312, 20.575], [9.803, 2.312, 22.163], [3.407, 4.064, 22.591], [1.653, 0.619, 18.92], [5.849, 4.062, 22.535], [9.806, 9.312, 22.166], [4.254, 2.387, 16.989], [9.803, 5.812, 22.163], [0.602, 0.564, 22.535], [2.942, 0.767, 17.1], [1.966, 4.063, 21.062], [3.08, 9.314, 20.776], [0.3, 2.331, 18.395], [5.802, 5.812, 20.578], [6.959, 0.592, 18.851], [9.472, 5.773, 16.802], [1.672, 4.083, 18.873], [8.66, 0.565, 22.59], [4.554, 9.313, 22.165], [7.216, 0.563, 21.065], [6.83, 2.384, 16.965], [0.41, 9.313, 18.465], [8.121, 0.778, 16.976], [0.822, 0.438, 15.274], [3.077, 2.314, 20.777], [3.081, 5.812, 20.776], [5.546, 2.3, 18.511], [5.85, 0.565, 22.537], [1.966, 0.562, 21.061], [3.04, 7.479, 17.245], [7.489, 9.183, 17.165], [8.328, 9.314, 20.782], [1.968, 7.563, 21.062], [4.462, 5.838, 16.739], [8.659, 7.56, 22.59], [0.601, 7.564, 22.534], [7.216, 4.063, 21.062], [6.948, 4.06, 18.897], [6.216, 6.059, 15.33], [8.185, 4.086, 17.227], [2.665, 8.19, 14.996], [2.162, 2.056, 14.194], [7.282, 4.422, 15.174], [5.476, 1.805, 14.966], [4.51, 0.312, 18.342], [7.006, 7.56, 18.974], [0.949, 10.185, 11.413], [9.288, 5.416, 14.295], [2.911, 5.453, 13.484], [8.405, 7.526, 17.318], [4.423, 4.137, 18.691], [4.437, 7.608, 18.702], [3.792, 2.496, 10.934], [3.536, 0.579, 15.293], [8.109, 9.299, 13.908], [0.921, 9.253, 15.356], [9.368, 2.462, 16.816], [4.771, 6.942, 14.206]]}, "run_times": ["melt and quench of 2 cells with the learned potential PET-MAD, 64 runs (162 atoms): 3,599 to 6,695 s each on 4 vCPUs (AMD EPYC, Intel Xeon).", "r²SCAN relaxation, 128 runs (162 atoms): 122 to 796 s each on 16 vCPUs (AMD EPYC, Intel Xeon).", "HSE06 single point, 4 runs (162 atoms): 448 to 781 s each on 16 vCPUs (AMD EPYC, Intel Xeon)."]}